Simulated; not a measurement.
{"formula": "Pd5Ag2Au2", "space_group": "P-1", "property": "plasma frequency and Fermi velocity", "method": {"name": "r²SCAN", "program": "The DFT code and BoltzTraP2 26.3.1", "known_error": "In our tests on 28 metals, its plasma frequencies missed the measured ones by 13% in the median and were mostly too high, most of all in the magnets Fe and FeSn, at 1.7 and 2.6 times the measured."}, "notes": ["The sums over the Fermi surface are at 300 K, without spin–orbit coupling. The plasma frequency is Drude's, unscreened. All electrons are taken to have one mean free path λ, which isn't calculated. Correlations that make electrons heavier are left out."], "caution": "Some of these results are doubtful; see the notes after them.", "values": {"plasma_frequency_eV": 4.4, "rms_fermi_velocity_1e5_m_per_s": 4.05, "resistivity_times_mean_free_path_1e-16_ohm_m2": 13.7, "lowest_plasma_frequency_eV": 3.81, "highest_plasma_frequency_eV": 4.86, "resistivity_times_mean_free_path_along_best_axis_1e-16_ohm_m2": 11.7, "resistivity_times_mean_free_path_along_worst_axis_1e-16_ohm_m2": 16.9}, "structure": {"cell": {"a": 4.892, "b": 4.898, "c": 6.322, "alpha": 82.95, "beta": 75.01, "gamma": 80.06}, "sites": [["Pd", "1a", 0, 0, 0], ["Pd", "2i", 0.1085, 0.2244, 0.557], ["Pd", "2i", 0.2189, 0.4465, 0.1119], ["Ag", "2i", 0.331, 0.668, 0.6683], ["Au", "2i", 0.4409, 0.889, 0.2217]], "relaxed_in": "r²SCAN", "starting_structure": "a calculated one from the Alexandria database"}, "ground_state": {"method": "r²SCAN", "program": "dft", "energy_above_hull_meV_per_atom": 9, "magnetic_order": "none"}, "notes_on_the_results": {"notes": ["The plasma frequency is 4.86 eV at 23° from [10−1], 4.46 at 12° from [101] and 3.81 at 16° from b, with a root mean square of 4.40. On their own k-mesh, these sums have 0.72 states per eV and atom at the Fermi level.", "The resistivity times λ is 11.7 × 10⁻¹⁶ Ω m² at 15° from [1−1−1], 13.3 at 6° from [1−11] and 16.9 at 12° from [110], with a harmonic mean of 13.7.", "A check of the slopes at some points suggests that the interpolation makes the plasma frequency about 4% too low."]}, "run_times": {"this_property": ["r²SCAN single point with band energies, 32 runs (9 atoms, 320 k-points): from 16 s (bands at 320 k-points) to 30 s (bands at 958 k-points) on 16 vCPUs, summing to 13 min.", "BoltzTraP2, band interpolation and Boltzmann transport, 3 runs (9 atoms): from 10 s (9 bands, 292 irreducible k-points) to 29 s (9 bands, 2,091 irreducible k-points) on 4 vCPUs (AMD EPYC), summing to 53 s.", "BoltzTraP2, band interpolation and Boltzmann transport, 2 runs (9 atoms, 9 bands): 72 s (5,410 irreducible k-points) and 18 min (16,282 irreducible k-points) on 32 vCPUs (AMD EPYC).", "Together these used 14 vCPU-hours."]}}